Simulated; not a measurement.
{"formula": "Si2HI", "space_group": "P2_1", "property": "effective masses", "method": {"name": "r²SCAN+rVV10 without spin–orbit coupling or phonons, as the bare bands' conductivity masses, averaged over each edge's carriers at 300 K", "program": "The DFT code and BoltzTraP2 26.3.1", "known_error": "In our tests against HSE06 with spin–orbit coupling, r²SCAN's mean masses were 8% off for the electrons of 12 semiconductors and 13% off for the holes of nine, which were mostly too light."}, "notes": ["The layers lie in the ab plane.", "A carrier's mass is the harmonic mean over directions.", "The distance to the next band is the least at one k-point, among the states within 0.1 eV of the edge.", "Spin–orbit coupling on its heavy atoms can change the masses markedly.", "Coordinates of k are in the reciprocal axes of the conventional cell.", "The remaining notes are on the crystal's structure and ground state.", "The gap in r²SCAN+rVV10 is typically 20 to 30% too narrow, by our tests."], "values": {"electron_mass_mₑ": 0.33, "electron_masses_by_direction_mₑ": {"along b": 0.12, "along a": 1.2, "normal to the ab plane": 17}, "electron_mass_within_layers_mₑ": 0.22, "electron_density_of_states_mass_mₑ": 1.0, "effective_density_of_conduction_states_at_300_K_per_cm3": 2.5e+19, "conduction_bottom_at": "zone-boundary point k = (0, 0, 0.5)", "distance_to_the_next_conduction_band_eV": 0.36, "hole_mass_mₑ": 0.58, "hole_masses_by_direction_mₑ": {"along b": 0.24, "along [101]": 1.4, "at 11° from [10−1]": 2.8}, "hole_mass_within_layers_mₑ": 0.43, "hole_density_of_states_mass_mₑ": 0.91, "effective_density_of_valence_states_at_300_K_per_cm3": 2.2e+19, "valence_top_at": "zone-boundary point k = (0, 0, 0.5)", "distance_to_the_next_valence_band_eV": 0.4}, "structure": {"cell": {"a": 6.609, "b": 3.944, "c": 8.053, "beta": 105.67}, "sites": [["Si", "2a", 0.0946, 0, 0.0506], ["Si", "2a", 0.4013, 0.0002, 0.9581], ["H", "2a", 0.1537, 0.9997, 0.2429], ["I", "2a", 0.2964, 0.028, 0.6399]], "relaxed_in": "r²SCAN+rVV10", "starting_structure": "a calculated one from the Alexandria database"}, "ground_state": {"method": "r²SCAN+rVV10", "program": "dft", "energy_above_hull_meV_per_atom": 54, "magnetic_order": "none"}, "run_times": {"this_property": ["r²SCAN+rVV10 single point with band energies (8 atoms, 50 k-points, bands at 80 k-points): 20 s on 4 vCPUs (Intel Xeon).", "r²SCAN+rVV10 single point with band energies, 4 runs (8 atoms, 50 k-points): from 10 s (bands at 320 k-points) to 18 s (bands at 278 k-points) on 16 vCPUs (Intel Xeon), summing to 52 s.", "BoltzTraP2, band interpolation and Boltzmann transport (8 atoms, 4 bands, 588 irreducible k-points): 6 s on 4 vCPUs (Intel Xeon).", "Together these used 16 vCPU-minutes."]}}